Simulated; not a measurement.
{"step": "C2H5* + O* → C2H4* + OH*", "face": "Rh(111)", "about": "Part of a network of reactions for the thermal atomic layer deposition of Rh on itself. The slab was cut from the crystal at rev-vdW-DF2's lattice (a = 3.811 Å), and is 6.6 Å thick, with its lowest 50% of atoms held. In rev-vdW-DF2's tests of this slab with Cl, CO and an adatom, a finer k-mesh than the energies' moved an energy of adsorption by up to 0.01 eV (0.6%), a wider cell (where the site was the same) by 0.04 eV (2.1%), and more held layers by 0.06 eV (3.0%), where the percentages are of those energies' mean size. The clean slab has no moment in rev-vdW-DF2, but r²SCAN+rVV10 has a magnetic state that is 3 meV an atom lower, which isn't used.", "method": "Plane-wave PAW DFT in our DFT code. rev-vdW-DF2 made the structures and vibrations, from starts that learned potentials proposed, and r²SCAN+rVV10, optB88-vdW and RPBE are single points on those structures. optB88-vdW is close kin to rev-vdW-DF2, so their agreement shows little, and RPBE has no dispersion, so it binds large fragments too weakly. A star marks what is adsorbed. Each fragment is alone in its cell on a clean face, where a film that grows is crowded and rough. Energies are electronic, with no zero-point energy unless they say so. The slab is Rh64, with its lowest 32 atoms held, in a cell of 1.01 nm² by 22.5 Å, with a dipole correction. Its k-mesh is 2×2 shifted for structures and 3×3 shifted for energies, which are extrapolated from a Gaussian smearing of 0.2 eV. Each energy had a search for lower electronic states. rev-vdW-DF2's also tested for a magnet, and the other methods have spin only where it found one. Wavenumbers are with the slab held still, so by the reduced mass the stretch of a bond to one of its atoms is too low, by up to about half where that atom is much the lighter. Reactants and products are each at their lowest found, and apart, from runs that aren't among those timed here. Atoms count as bonded within 1.22 times the sum of their covalent radii plus 0.1 Å, and hollows of different stacking aren't told apart.", "search": "The learned potential PET-MAD began 18 scans and 40 guesses with the bonds half made, and refined the lowest, which it also tried at 24 other places. Another learned potential climbed from 32 copies of the lowest tops. DFT tried 3 of the lowest paths, and a lower one may exist. Moves between sites and conformers are taken to be faster than the step. One calculator jumped between all these structures, which is the likely cause of any warning on its trajectory's energy.", "known_errors": ["Against 15 barriers of small molecules on Ru, Rh, Ir and NiAl, derived from measurements (three are those of functionals that match molecular beams, one of them RPBE), the mean absolute error was 0.41 eV (46% of the mean size) in rev-vdW-DF2, 0.50 (55%) in r²SCAN+rVV10, 0.35 (39%) in optB88-vdW and 0.16 (18%) in RPBE. On average rev-vdW-DF2 put the 7 from the gas 0.56 eV (77%) too low, the 5 splittings on the surface 0.29 eV (31%) too low and the 3 recombinations 0.28 eV (22%) too high. In rev-vdW-DF2, 29 differences between them of over 0.2 eV (0.87 on average) were 58% off, and 86% had the right sign. So rev-vdW-DF2 missed our pass mark (0.2 eV and 25%, with differences under 50% off and 85% right in sign). RPBE met it. Trends between faces are barely tested. No measured case had a halogen, a precursor or a large ligand, or was on Mo or a silicide.", "A random 162 steps were searched again on PET-MAD alone, about three times as hard and from another seed. In rev-vdW-DF2 its top was over 0.1 eV lower (about 14% of a typical barrier) in 24, and that much higher in 11. Only 10 of the lower ones were converged saddles that lead to the products, and those were at most 0.5 eV lower.", "As a test of the program alone, VASP made r²SCAN+rVV10 single points on the same structures for 1099 steps of smaller fragments without spin. Its barriers differed from our DFT code's by a mean 0.004 eV (0.6% of their mean size), and by at most 0.03."], "outcome": "The top is a saddle that was converged on DFT's forces, with a negative curvature along its mode. DFT relaxations from its two sides gave the structures before and after it. Those could stop at 0.05 eV/Å, so either may be a shelf and no true minimum.", "top_above_the_reactants_eV": {"rev-vdW-DF2": 1.05, "r²SCAN+rVV10": 1.05, "optB88-vdW": 1.19, "RPBE": 1.26, "range": "0.21 eV, 18% of their mean size (0.14 eV without RPBE)"}, "reaction_energy_eV": {"rev-vdW-DF2": -0.08, "r²SCAN+rVV10": -0.17, "optB88-vdW": -0.02, "RPBE": 0.09, "range": "0.26 eV, of values near zero (0.15 eV without RPBE)", "signs": "differ, but only by RPBE's"}, "rates": {"about": "By transition-state theory, at kT/h over the highest in free energy of the top and the two sides, with no tunnelling, diffusion or count of equivalent paths. Where two fragments meet, a constant is per site, and is to be multiplied by both coverages. The adsorbate's atoms vibrate harmonically on a rigid slab, with imaginary modes and those under 50 cm⁻¹ raised to that, which understates the entropy of what is loosely bound.", "°C": [200, 300, 400], "forward": {"rev-vdW-DF2_zero_point_change_to_the_top_eV": -0.17, "rev-vdW-DF2_prefactor_over_the_top_at_300_°C_per_s": "1.6e+12", "log10_rate_constant_per_s": {"rev-vdW-DF2": [2.8, 4.5, 5.7], "r²SCAN+rVV10": [2.8, 4.5, 5.7], "optB88-vdW": [1.2, 3.2, 4.6], "RPBE": [0.5, 2.6, 4.0], "range": [2.3, 1.9, 1.7], "range_without_RPBE": [1.6, 1.3, 1.1]}}, "backward": {"rev-vdW-DF2_zero_point_change_to_the_top_eV": -0.16, "rev-vdW-DF2_prefactor_over_the_top_at_300_°C_per_s": "1.6e+12", "log10_rate_constant_per_s": {"rev-vdW-DF2": [1.9, 3.7, 5.0], "r²SCAN+rVV10": [0.9, 2.9, 4.3], "optB88-vdW": [1.0, 2.9, 4.3], "RPBE": [1.4, 3.3, 4.6], "range": [1.0, 0.8, 0.7], "range_without_RPBE": [1.0, 0.8, 0.7]}}}, "in_rev-vdW-DF2": {"apart": {"C2H5*": "C to 1 Rh", "O*": "O to 3 Rh", "C2H4*": "C to 1 Rh (×2)", "OH*": "O to 3 Rh"}, "along_the_path": {"before": {"eV_against_the_top_on_the_structures_mesh": -0.99, "parting_C4–H7_Å": 1.12, "forming_H7–O8_Å": 3.17, "bonded": "C to 2 Rh; H to 1 Rh; O to 3 Rh"}, "top": {"eV_against_the_top_on_the_structures_mesh": 0.0, "parting_C4–H7_Å": 1.43, "forming_H7–O8_Å": 1.38, "bonded": "C to 1 Rh (×2); H to 1 Rh; O to 3 Rh"}, "after": {"eV_against_the_top_on_the_structures_mesh": -1.01, "parting_C4–H7_Å": 3.48, "forming_H7–O8_Å": 0.97, "bonded": "C to 3 Rh; C to 1 Rh; O to 3 Rh"}}, "at_the_top": {"bonds_to_the_slab_Å": {"C1–Rh(s)": [2.13], "C4–Rh(s)": [2.23], "H7–Rh(s)": [2.01], "O8–Rh(s)": [2.02, 2.03, 2.38]}, "own_bonds_Å": {"C1–H2": 1.1, "C1–H3": 1.1, "C1–C4": 1.46, "C4–H5": 1.1, "C4–H6": 1.1}, "bader_charge_e": -0.65, "bader_charges_e": {"C1": -0.14, "H2": 0.04, "H3": 0.04, "C4": -0.18, "H5": 0.06, "H6": 0.06, "H7": 0.32, "O8": -0.84}, "work_function_eV": {"clean": 5.43, "with_it": 4.87}, "d_band_centre_of_the_bonded_atoms_when_clean_eV": -1.77, "largest_move_of_a_slab_atom_Å": 0.23, "wavenumbers_cm-1": "1447i 97 105 161 240 320 344 417 497 608 691 702 884 998 1029 1082 1219 1270 1350 1404 2867 2929 2969 3056", "structure_Å": "C1 0.00 0.00 2.01; H2 0.91 0.59 2.22; H3 -0.92 0.58 2.22; C4 0.00 -1.39 2.45; H5 -0.92 -1.72 2.95; H6 0.92 -1.71 2.97; H7 0.02 -2.59 1.68; O8 0.02 -3.95 1.45; Rh(s) 0.02 -1.19 0.23; Rh(s) 0.02 -5.87 0.04; Rh(s) -1.36 -3.54 0.02; Rh(s) 1.40 -3.55 0.02"}}, "run_times": ["a search for a fragment's poses with the learned potential PET-MAD (71 atoms): 127 s on 16 vCPUs (AMD EPYC).", "a search for a step's saddles with the learned potential PET-MAD (72 atoms): 1,092 s on 16 vCPUs (AMD EPYC).", "rev-vdW-DF2 search for a saddle and its ends in our DFT code, with the learned potential PET-MAD choosing the steps, 2 runs (72 atoms): 464 to 676 s each on 16 vCPUs (AMD EPYC).", "rev-vdW-DF2 relaxation of a slab in our DFT code (64 atoms): 27 s on 16 vCPUs (AMD EPYC).", "rev-vdW-DF2 single point on a slab in our DFT code, with a search for lower electronic states, 3 runs (64 to 72 atoms): 21 to 254 s each on 16 vCPUs (AMD EPYC).", "r²SCAN+rVV10 single point on a slab in our DFT code, with a search for lower electronic states, 2 runs (64 to 72 atoms): 103 to 133 s each on 16 vCPUs (AMD EPYC).", "optB88-vdW single point on a slab in our DFT code, with a search for lower electronic states, 2 runs (64 to 72 atoms): 43 to 62 s each on 16 vCPUs (AMD EPYC).", "RPBE single point on a slab in our DFT code, with a search for lower electronic states, 2 runs (64 to 72 atoms): 26 to 43 s each on 16 vCPUs (AMD EPYC).", "searches for saddles and their ends with a learned potential, and not DFT (72 atoms): 16 s on one shared H100.", "rev-vdW-DF2 force constants of an adsorbate by finite differences in our DFT code, 2 runs (72 atoms): 293 to 325 s each on 16 vCPUs (AMD EPYC)."]}